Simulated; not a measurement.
{"formula": "RbNa3Ag2Bi2", "space_group": "Pm", "property": "orbital make-up of the electronic states", "method": {"name": "r²SCAN+rVV10, with Löwdin's projections of the states", "program": "our DFT code", "known_error": "In our tests on 61 crystals, our DFT code and VASP agreed within 0.05 eV on a centre and 1 point on a share nine times in ten, but another choice of orbitals often changes a share by 10 to 60% of itself, and typically moves a centre by 0.1 eV, or by 0.3 for an early metal's d and 0.7 for a metal's p."}, "notes": ["Our DFT code projects the states on free atoms' orbitals, made orthogonal by Löwdin's method, and our own script averages over energy, so counts and shares are approximate.", "A shell's centre is the mean energy of the middle 80% of its filled states, over all its element's atoms, and its marks are the means around their 10% and 90% points. Its count includes its share of the bonds, so a formally empty shell has one too.", "Energies are from the valence-band top, and states are counted down to −12 eV, or −17 for Rb 4p, Bi 6s and Bi 6p. A shell may have gaps between its marks, so its centre is a mean and needn't be a level. Weight in a distant band can pull a mark far out, and the centre too.", "The shares of the highest filled and the lowest empty state are means over any states that are degenerate with them. Those within 0.3 eV can differ, since a flatter band nearby can outweigh that state.", "These states are calculated without spin–orbit coupling, which would split Bi 6p and Rb 4p, and could mix or swap the make-up of the band edges.", "The remaining notes are on the crystal's structure and ground state.", "The ground state's two gaps alone don't show whether spin–orbit coupling has inverted the bands.", "With spin–orbit coupling a gap in r²SCAN+rVV10 is usually too narrow, unless the bands are inverted, so it needn't be nearer the real one than the gap without."], "caution": "Some of these results are doubtful; see the notes after them.", "structure": {"cell": {"a": 5.986, "b": 5.823, "c": 7.026, "beta": 101.28}, "sites": [["Rb", "1a", 0, 0, 0], ["Na", "1a", 0.3923, 0, 0.6638], ["Na", "1b", 0.1109, 0.5, 0.3458], ["Na", "1b", 0.7502, 0.5, 0.6671], ["Ag", "2c", 0.5666, 0.2531, 0.1901], ["Bi", "1a", 0.8462, 0, 0.4789], ["Bi", "1b", 0.3161, 0.5, 0.8808]], "relaxed_in": "r²SCAN+rVV10", "starting_structure": "a calculated one from the Open Quantum Materials Database"}, "values": {"filled_shells": {"Rb 4p": {"electrons_per_atom": 6.0, "centre_eV": -11.68, "lower_mark_eV": -11.7, "upper_mark_eV": -11.4}, "Ag 4d": {"electrons_per_atom": 9.9, "centre_eV": -4.15, "lower_mark_eV": -4.7, "upper_mark_eV": -3.5}, "Bi 6s": {"electrons_per_atom": 1.8, "centre_eV": -10.01, "lower_mark_eV": -10.4, "upper_mark_eV": -7.8}, "Bi 6p": {"electrons_per_atom": 4.4, "centre_eV": -1.15, "lower_mark_eV": -3.4, "upper_mark_eV": -0.3}}, "shares_within_0.3_eV_of_the_valence_band_top_percent": {"Bi 6p": 84, "Ag 4d": 6, "the rest": 10}, "shares_within_0.3_eV_of_the_conduction_band_bottom_percent": {"Bi 6p": 15, "Bi 6s": 9, "Ag 4d": 3, "the rest": 72}, "shares_of_the_highest_filled_state_percent": {"Bi 6p": 64, "Ag 4d": 17, "the rest": 19}, "shares_of_the_lowest_empty_state_percent": {"Bi 6s": 12, "Bi 6p": 9, "Ag 4d": 5, "the rest": 74}}, "ground_state": {"method": "r²SCAN+rVV10", "program": "our DFT code", "energy_above_hull_meV_per_atom": 54, "magnetic_order": "none"}, "notes_on_the_results": {"notes": ["The highest energy at which Rb 4p holds most of the states is −11.61 eV, and the next band begins 1.15 eV above that.", "The rest of the states lies in shells that aren't named, such as most elements' outer s, or in no orbital, as between the atoms. At the conduction-band bottom it is so large that the named shells are a poor description. Most metals' empty p shells aren't projected on, so their neighbours' counts and shares take in part of that weight.", "The remaining notes are on the crystal's structure and ground state.", "At its size, the gap in r²SCAN+rVV10 is typically 20 to 40% too narrow, by our tests, and can be under half the real one."]}, "run_times": {"this_property": ["Our DFT code, r²SCAN+rVV10 single point with density of states (8 atoms, 5×5×5 k-mesh, 800-point k-mesh for the density of states): 55 s on 16 vCPUs (Intel Xeon)."]}}